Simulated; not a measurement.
{"formula": "Cs3Ag2Br7", "space_group": "I4/mmm", "property": "Bader charges", "method": {"name": "r²SCAN+rVV10, with Bader's analysis of the density", "program": "our DFT code", "known_error": "In our tests on over 100 crystals, our DFT code's and VASP's mean charges of an element differed by 0.01 e in the median, and by about 0.3 e at most, in perchlorates, where our DFT code's match a calculation with all the electrons."}, "notes": ["Sites are numbered by element in the order of the structure's list, and are given only where an element's atoms differ by 0.05 e or more.", "A Bader charge is not an oxidation state: in a salt it's usually smaller, and in an alloy it also counts how the atoms share the space.", "Our own script averages the atoms' charges, and gives any maximum of the density on a bond between two like atoms of a non-metal or metalloid to those atoms.", "Electrons between the atoms, as in an electride, count as an atom's unless the density has a maximum there."], "caution": "The crystal's structure or ground state is in some doubt; see the notes after the results.", "values": {"mean_charges_e": {"Cs": 0.85, "Ag": 0.65, "Br": -0.55}, "charges_of_unlike_sites_e": {"Br1": -0.44, "Br2": -0.66, "Br3": -0.52}, "mean_basin_volumes_Å3": {"Cs": 37.8, "Ag": 17.0, "Br": 35.8}}, "structure": {"cell": {"a": 5.393, "c": 27.989}, "sites": [["Cs", "2a", 0, 0, 0], ["Cs", "4e", 0, 0, 0.1803], ["Ag", "4e", 0, 0, 0.4045], ["Br", "2b", 0, 0, 0.5], ["Br", "4e", 0, 0, 0.3082], ["Br", "8g", 0, 0.5, 0.0918]], "relaxed_in": "r²SCAN+rVV10", "starting_structure": "a calculated one from the Alexandria database"}, "ground_state": {"method": "r²SCAN+rVV10", "program": "our DFT code", "energy_above_hull_meV_per_atom": 6, "magnetic_order": "none"}, "notes_on_the_results": {"notes": ["The basins leave out 2% of the cell, where the density is under 0.001 electrons per bohr³.", "The remaining notes are on the crystal's structure and ground state.", "By the formula's charges, there are holes on its Ag or its anions, which r²SCAN+rVV10 may spread too far. So the real crystal may have moments or a gap, as most other salts with such holes do in our calculations."]}, "run_times": {"this_property": ["Our DFT code, r²SCAN+rVV10 single point with Bader charges (12 atoms, 243 k-points): 7 s on 16 vCPUs (AMD EPYC)."]}}